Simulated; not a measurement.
{"formula": "Y2AuZn3Al4", "space_group": "P-4m2", "property": "relaxed structure and formation energy", "method": {"name": "r²SCAN", "program": "dft", "known_error": "On alloys and other crystals with few anions or none in our tests, it missed measured formation enthalpies by 0.05 eV per atom and volumes by 1.5% on average. Its competing phases and elements may have used any of our builds. Put on one zero, their energies agreed within 0.13 meV per atom in nine of ten, but about one magnetic run in fifty ended in another state."}, "notes": ["A learned potential took the relaxation's first steps, and DFT finished it. No distortion of lower symmetry was looked for, except any that an order of spins or orbitals brings, so the crystal may be unstable against one.", "The values with spin–orbit coupling rest on a further run, with no atom moved. All the others leave it out.", "The hull is built from a list of measured and predicted phases of these elements, in the same method. Most of those were relaxed by a learned potential and then loosely by DFT, which in a few left the potential's cell as it was.", "In our tests the cohesive energies of 22 transition metals missed by 0.4 eV per atom on average, and a compound carries its elements' errors in proportion.", "The states at the Fermi level are averaged over about 0.1 eV.", "A label such as Zn1 counts that element's sites, in the structure's order.", "The formation energy is relative to hcp Y (ferromagnetic in r²SCAN, unlike the real metal; the moments lower that metal by about 40 meV per Y atom), fcc Au, hcp Zn and fcc Al.", "Our list of phases has no other structure of this formula, so none was compared."], "structure": {"cell": {"a": 4.152, "c": 10.75}, "sites": [["Y", "2g", 0, 0.5, 0.2511], ["Au", "1a", 0, 0, 0], ["Zn", "1b", 0.5, 0.5, 0], ["Zn", "2g", 0, 0.5, 0.6396], ["Al", "1c", 0.5, 0.5, 0.5], ["Al", "1d", 0, 0, 0.5], ["Al", "2g", 0, 0.5, 0.8647]], "relaxed_in": "r²SCAN", "before_relaxation": {"source": "a calculated one from the Alexandria database", "space_group": "P-4m2", "cell": {"a": 4.181, "c": 10.814}, "sites": [["Y", "2g", 0, 0.5, 0.2539], ["Au", "1a", 0, 0, 0], ["Zn", "1b", 0.5, 0.5, 0], ["Zn", "2g", 0, 0.5, 0.6385], ["Al", "1c", 0.5, 0.5, 0.5], ["Al", "1d", 0, 0, 0.5], ["Al", "2g", 0, 0.5, 0.8629]]}}, "values": {"formation_energy_eV_per_atom": -0.515, "energy_above_hull_meV_per_atom": 38, "cohesive_energy_eV_per_atom": 3.56, "band_gap_eV": 0.0, "states_at_fermi_level_per_eV_per_atom": 0.31, "unenhanced_sommerfeld_coefficient_mJ_per_K2_per_mol_of_atoms": 0.73, "density_g_per_cm3": 6.08, "volume_Å3_per_atom": 18.53, "magnetic_order": "none", "formation_energy_with_spin_orbit_eV_per_atom": -0.524, "band_gap_with_spin_orbit_eV": 0.0, "states_at_fermi_level_with_spin_orbit_per_eV_per_atom": 0.31, "dimensions_of_bonding": 3, "is_polar": false, "nearest_neighbours_Å": {"Zn–Al": 2.42, "Au–Al": 2.53, "Y–Zn": 3.16}, "neighbours": {"Y": "6 Zn (4 at 3.16 and 2 at 3.41 Å), 8 Al (4 at 3.19 and 4 at 3.39 Å) and 2 Au at 3.41 Å", "Au": "4 Al at 2.53 Å, 4 Zn at 2.94 Å and 4 Y at 3.41 Å [distorted cuboctahedron]", "Zn1": "4 Al at 2.53 Å, 4 Au at 2.94 Å and 4 Y at 3.41 Å [distorted cuboctahedron]", "Zn2": "5 Al (1 at 2.42 and 4 at 2.56 Å) and 4 Y at 3.16 Å", "Al1 and Al2": "4 Zn at 2.56 Å, 4 Al at 2.94 Å and 4 Y at 3.39 Å [distorted cuboctahedron]", "Al3": "3 Zn (1 at 2.42 and 2 at 2.53 Å), 2 Au at 2.53 Å and 4 Y at 3.19 Å"}, "lowest_mixture_of_other_formulas": [{"formula": "YZn2Al2", "space_group": "I4/mmm", "share_of_atoms": 0.571, "formation_energy_eV_per_atom": -0.467, "structure_is_by_analogy": true}, {"formula": "Y3Au4Al7", "space_group": "C2/m", "share_of_atoms": 0.335, "formation_energy_eV_per_atom": -0.75, "structure_is_from": "Alexandria"}, {"formula": "Y3Zn22", "space_group": "I4_1/amd", "share_of_atoms": 0.082, "formation_energy_eV_per_atom": -0.3, "structure_is_by_analogy": true}, {"formula": "YAuAl", "space_group": "Pnma", "share_of_atoms": 0.013, "formation_energy_eV_per_atom": -0.885, "structure_is_from": "the Materials Project"}], "energy_above_that_mixture_meV_per_atom": 38}, "notes_on_the_results": {"notes": ["No lower state came from starting with parallel spins."]}, "run_times": {"relaxation_and_ground_state": ["The learned potential PET-MAD, first guess at the structure, which DFT may not use (10 atoms): 10 s on 4 vCPUs (AMD EPYC).", "r²SCAN single point, 5 runs (10 atoms): from 9 s (196 k-points, light settings) to 21 s (196 k-points, spin-polarised, light settings) on 4 vCPUs (AMD EPYC), summing to 91 s.", "r²SCAN relaxation (10 atoms, 196 k-points, 5 steps): 25 s on 4 vCPUs (AMD EPYC).", "r²SCAN single point with band energies (10 atoms, 256 k-points, bands at 126 k-points): 12 s on 16 vCPUs (AMD EPYC).", "r²SCAN single point with density of states (10 atoms, 147 k-points, 1,176-point k-mesh for the density of states): 19 s on 4 vCPUs (AMD EPYC).", "r²SCAN+SOC single point with density of states (10 atoms, 147 k-points, 1,176-point k-mesh for the density of states): 24 s on 16 vCPUs (AMD EPYC).", "Together these used 19 vCPU-minutes."]}}